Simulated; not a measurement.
{"formula": "PtAuZn6", "space_group": "R-3m", "property": "electric field gradients and quadrupole couplings", "method": {"name": "r²SCAN", "program": "dft", "known_error": "These runs use's own PAW data, which differ from the ground state's."}, "notes": ["The gradients are for atoms at rest. Vzz is the tensor's principal value of largest size. A coupling is the size of eQVzz/h, for the isotope's tabulated quadrupole moment Q (Stone, IAEA, INDC(NDS)-0833, 2021). A site's number counts its element's sites in the structure's order.", "Spin–orbit coupling is left out, which can move the gradients at and beside Pt and Au. In our tests it moved some heavy elements' by next to nothing, and Bi's in Bi₂Se₃ by over half."], "caution": "Some of these results are doubtful; see the notes after them.", "structure": {"cell": {"a": 4.334, "c": 21.331}, "sites": [["Pt", "3a", 0, 0, 0], ["Au", "3b", 0, 0, 0.5], ["Zn", "6c", 0, 0, 0.1232], ["Zn", "6c", 0, 0, 0.2522], ["Zn", "6c", 0, 0, 0.3738]], "relaxed_in": "r²SCAN", "starting_structure": "a calculated one from the Alexandria database"}, "values": {"sites": {"Pt": {"Vzz_1e21_V_per_m2": null}, "Au": {"Vzz_1e21_V_per_m2": 0.82, "asymmetry": 0.0, "Vzz_axis": "along c (towards a neighbouring Zn)", "isotope": "197Au", "quadrupole_coupling_size_MHz": 10.8, "highest_NQR_line_MHz": 5.4}, "Zn1": {"Vzz_1e21_V_per_m2": -1.48, "asymmetry": 0.0, "isotope": "67Zn", "quadrupole_coupling_size_MHz": 4.36, "highest_NQR_line_MHz": 1.31}, "Zn2": {"Vzz_1e21_V_per_m2": 0.21, "asymmetry": 0.0, "isotope": "67Zn", "quadrupole_coupling_size_MHz": 0.629, "highest_NQR_line_MHz": 0.189}, "Zn3": {"Vzz_1e21_V_per_m2": 1.75, "asymmetry": 0.0, "isotope": "67Zn", "quadrupole_coupling_size_MHz": 5.17, "highest_NQR_line_MHz": 1.55}}}, "ground_state": {"method": "r²SCAN", "program": "dft", "energy_above_hull_meV_per_atom": 84, "magnetic_order": "none"}, "notes_on_the_results": {"notes": ["In 10²¹ V/m², Vzz comes out as +0.04 (asymmetry 0.00) at Pt. That isn't given as a value, since it changes much with the k-points.", "At Au, a coarser mesh of k-points changes the gradient by 23%.", "By Löwdin's projections in the DFT code, Au's d orbitals hold 9.76 electrons, and dxy + dx²−y² − (dxz + dyz)/2 − dz² is 0.00, with z along the axis of Vzz. These counts move charge from anions to cations, so they compare only between sites with like neighbours, and to about 0.03 electron. A positive imbalance makes Vzz more positive, but uneven p orbitals, which aren't counted, often outweigh it.", "The gradient at Au is less sure than the known error says. Those of linear gold(I) were 11 to 38% too small, and those of square-planar gold(III) up to 1.9 mm/s off, most of all where the measured one is near zero.", "At Zn1, Zn2 and Zn3, a coarser mesh of k-points may change the gradient by up to a quarter, or by 0.04 × 10²¹ V/m² where it is small."]}, "run_times": {"this_property": ["r²SCAN single point with electric field gradients (8 atoms, 4,000 k-points): 51 s on 4 vCPUs (Intel Xeon).", "r²SCAN single point with electric field gradients on a coarser k-mesh as a check (8 atoms, 1,728 k-points): 22 s on 4 vCPUs (Intel Xeon).", "r²SCAN single point (8 atoms, 864 k-points): 28 s on 4 vCPUs (Intel Xeon).", "Together these used 6.7 vCPU-minutes."]}}